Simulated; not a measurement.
{"formula": "GeS2", "space_group": "I-42d", "property": "doping limits", "method": {"name": "r²SCAN supercells of the charged native defects, at one k-point, corrected for their size, and set against HSE06's band edges", "program": "VASP 6.6.1, with our DFT code for the band edges and the permittivity, and pydefect 0.10.1 for the correction", "known_error": "Where two crystals' limits differed by 0.75 eV or more, the one with the lower value had reached the higher measured carrier density in 26 of 26 p-type pairs, mostly against three oxides, and 36 of 47 n-type ones, and in wide gaps the limits can be too hopeful by 0.7 eV or more."}, "notes": ["A limit is the Fermi level at which the first of these native defects costs nothing, and says nothing of whether a dopant dissolves or is shallow.", "The remaining notes are on the crystal's structure and ground state.", "The measured crystal that matches it was made under high pressure, and may be only metastable at normal pressure.", "A real form can lie above another if it is made at high pressure or temperature. DFT can also misrank two forms, as r²SCAN puts rutile above anatase, and hcp Co above bcc.", "The gap in r²SCAN is typically 20 to 30% too narrow, by our tests."], "caution": "The crystal's structure or ground state is in some doubt; see the notes after the results.", "values": {"host_band_gap_eV": 3.7, "p_type_limit_above_valence_band_eV": 0.2, "n_type_limit_below_conduction_band_eV": 0.47, "growth_for_these_limits": "the best for each doping"}, "structure": {"cell": {"a": 5.676, "c": 9.018}, "sites": [["Ge", "4a", 0, 0, 0], ["S", "8d", 0.2283, 0.25, 0.125]], "relaxed_in": "r²SCAN", "starting_structure": "a measured one from the Crystallography Open Database"}, "ground_state": {"method": "r²SCAN", "program": "our DFT code", "energy_above_hull_meV_per_atom": 7, "magnetic_order": "none"}, "notes_on_the_results": {"notes": ["The limits are from vacancies of Ge and S; interstitial Ge and S; the antisites S on Ge and Ge on S. Net charges are in brackets, with any spin. With its electrons paired, each is taken at its usual charges. Unpaired electrons are tried where one of those states has a level for them. A listed state needn't be the defect's stable one anywhere in the gap, and at a high charge may include carriers that the host traps beside it. The supercell has 48 atoms, and its images lie 11.4 Å apart. There, at one mean-value k-point, away from Γ, VASP relaxed 25 defect structures with PBEsol, and then, with r²SCAN, each defect's best at each charge that it held. A relaxation stops, often at its first step in the second functional, once it is predicted to gain under 4 meV more in the first or 8 meV in the second, and that gain is counted. One that runs out of steps may have up to 50 meV left. The size correction (after Kumagai and Oba) uses a static permittivity of 7.5 to 9.0 by axis.", "Aligned by the mean electrostatic potential, HSE06's valence-band top lies 0.39 eV below r²SCAN's, and its conduction-band bottom 0.32 eV above r²SCAN's, whose gap is 2.99 eV with the supercell's settings. The chemical potentials are bounded by the crystal's competing phases, calculated in our DFT code with r²SCAN at 0 K. Any lower form of its own formula is ignored.", "p-type limit: 0.20 eV, counted from the valence-band top into the gap. With the Fermi level there, interstitial Ge (2+) costs nothing. This is in the growth that favours p-type doping most, with chemical potentials, counted from the elements at 0 K, of −1.18 eV for Ge and 0.00 eV for S, in equilibrium with elemental S.", "In that growth, with the Fermi level at the valence-band top, the formation energies, in the order in which the donors would pin it, are −0.39 eV for interstitial Ge (2+), −0.25 eV for interstitial Ge (3+, spin 1/2), −0.12 eV for the S vacancy (2+), −0.10 eV for interstitial Ge (4+), 0.81 eV for S on Ge (2+), 1.42 eV for the S vacancy (+, spin 1/2), 1.46 eV for S on Ge (+, spin 1/2) and 1.99 eV for interstitial Ge (+, spin 1/2). Where a defect costs more at a greater charge, by these energies it never takes that charge with the Fermi level in the gap. Interstitial Ge (2+) has 6 S at 2.59 to 2.93 Å.", "n-type limit: 0.47 eV, counted from the conduction-band bottom into the gap. With the Fermi level there, the S vacancy (2−) costs nothing. This is in the same growth.", "In that growth, with the Fermi level at the conduction-band bottom, the formation energies, in the order in which the acceptors would pin it, are −0.95 eV for the S vacancy (2−), −0.80 eV for the Ge vacancy (4−), −0.44 eV for the Ge vacancy (3−, spin 1/2), 0.02 eV for interstitial S (2−), 0.20 eV for interstitial S (3−, spin 1/2), 0.16 eV for the S vacancy (−, spin 1/2), 0.64 eV for Ge on S (3−, spin 1/2), 0.74 eV for Ge on S (2−), 0.98 eV for interstitial S (−, spin 1/2) and 2.09 eV for Ge on S (−, spin 1/2). Where a defect costs more at a greater charge, by these energies it never takes that charge with the Fermi level in the gap. Around the S vacancy (2−), its 2 nearest Ge (at first 2.23 Å away) move about 0.35 Å inwards.", "HSE06 often falls short in a gap this wide. DD-RSH-CAM, a hybrid whose exact exchange follows the crystal's screening in r²SCAN, puts the band edges 4.4 eV apart, by our DFT code and without spin–orbit coupling. With its edges in place of HSE06's, the same defects would give a p-type limit of 0.52 eV and an n-type limit of 0.87 eV. In our tests on four oxides and nitrides, published n-type limits lay within about 0.2 eV of DD-RSH-CAM's, and three p-type ones between the two hybrids'.", "The remaining notes are on the crystal's structure and ground state.", "Its volume ends 6% larger than in the measured structure from which it began, which is beyond the usual error.", "The crystal lies 7 meV per atom above another structure of this formula, a measured one (COD 2106673) in space group P2_1/c, whose strongest bonds, judged by their lengths, form layers."]}, "run_times": {"this_property": ["Our DFT code, r²SCAN single point (6 atoms, 75 k-points): 5 s on 4 vCPUs (AMD EPYC).", "Our DFT code, HSE06 single point with band energies (6 atoms, 75 k-points, bands at 7 k-points): 40 s on 16 vCPUs (AMD EPYC).", "Our DFT code, r²SCAN single point with band energies (6 atoms, 5×5×5 k-mesh, bands at 4 k-points): 6 s on 4 vCPUs (AMD EPYC).", "Our DFT code, r²SCAN DFPT Γ-point phonons, permittivity and Born charges with their ground state (6 atoms, 75 k-points, further k-points of its own for the field's response): 14 s on 16 vCPUs (AMD EPYC).", "pydefect, finite-size charge corrections, 43 runs: 1 to 3 s each on 4 vCPUs (AMD EPYC), summing to 75 s.", "Our DFT code, r²SCAN DFPT permittivity and Born charges with their ground state (6 atoms, 75 k-points, further k-points of its own for the field's response): 9 s on 4 vCPUs (AMD EPYC).", "Our DFT code, RPA@r²SCAN dielectric matrix at one q-point with its ground state (6 atoms, 4 k-points, 1,304 empty bands, 150 eV screening cutoff): 12 s on 16 vCPUs (AMD EPYC).", "Our DFT code, DD-RSH-CAM single point (6 atoms, 75 k-points): 20 s on 16 vCPUs (AMD EPYC).", "Our DFT code, DD-RSH-CAM's screened stand-in single point with band energies (6 atoms, 75 k-points, bands at 7 k-points): 49 s on 16 vCPUs (AMD EPYC).", "Its runs, timed or not, include those on the perfect crystal, and any on an element, but not those behind its hull of competing phases."]}}